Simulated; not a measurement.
{"formula": "Ag3MoCl8", "space_group": "C222", "property": "relaxed structure and formation energy", "method": {"name": "r²SCAN+U+rVV10 (U = 2.7 eV on Mo)", "program": "dft", "known_error": "On oxides and halides with a U in our tests, it missed measured formation enthalpies by 0.03 eV per atom and volumes by 2% on average. Its competing phases and elements may have used any of our builds. Put on one zero, their energies agreed within 0.13 meV per atom in nine of ten, but about one magnetic run in fifty ended in another state."}, "notes": ["The hull is built from a list of measured and predicted phases of these elements, in the same method. Most of those were relaxed by a learned potential and then loosely by DFT, which in a few left the potential's cell as it was.", "The energies of the metals with a U, and of O₂, F₂ and Cl₂, each have a shift that is fitted to measured formation enthalpies.", "The states at the Fermi level are averaged over about 0.1 eV.", "A label such as Ag1 counts that element's sites, in the structure's order.", "The formation energy is relative to fcc Ag, Mo's fitted energy and Cl₂'s fitted energy.", "Our list of phases has no other structure of this formula, so none was compared.", "r²SCAN+U+rVV10 can choose the wrong magnetic order, or give one to a crystal that really has none."], "caution": "Some of these results are doubtful; see the notes after them.", "values": {"formation_energy_eV_per_atom": -0.785, "energy_above_hull_meV_per_atom": 19, "band_gap_eV": 0.0, "states_at_fermi_level_per_eV_per_atom": 0.31, "unenhanced_sommerfeld_coefficient_mJ_per_K2_per_mol_of_atoms": 0.73, "density_g_per_cm3": 4.04, "volume_Å3_per_atom": 24.11, "magnetic_order": "ferrimagnetic", "kind_of_order_is_decided_in_this_method": false, "net_moment_μB_per_formula_unit": 1.7, "dimensions_of_bonding": 3, "is_polar": false, "nearest_neighbours_Å": {"Ag–Cl": 2.45, "Mo–Cl": 2.45}, "neighbours": {"Ag1": "6 Cl (2 at 2.45 and 4 at 2.70 Å) [AgCl₆ octahedron, uneven bonds, angles 81 to 99°]", "Ag2": "6 Cl (2 at 2.57, 2 at 2.61 and 2 at 2.75 Å) [AgCl₆ octahedron, angles 81 to 99°]", "Mo": "6 Cl (4 at 2.45 and 2 at 2.47 Å) [MoCl₆ octahedron]", "Cl1": "3 Ag (1 at 2.45 and 2 at 2.57 Å)", "Cl2": "1 Mo at 2.47 Å and 2 Ag at 2.61 Å", "Cl3": "1 Mo at 2.45 Å and 2 Ag at 2.70 and 2.75 Å"}, "shortest_distances_of_other_pairs_Å": {"Ag–Ag": 3.74, "Ag–Mo": 3.77}, "lowest_mixture_of_other_formulas": [{"formula": "Ag3Cl5", "space_group": "C2/m", "share_of_atoms": 0.667, "formation_energy_eV_per_atom": -0.551, "structure_is_by_analogy": true}, {"formula": "MoCl3", "space_group": "C2/m", "share_of_atoms": 0.333, "formation_energy_eV_per_atom": -1.308, "structure_is_from": "the Materials Project"}], "energy_above_that_mixture_meV_per_atom": 19}, "structure": {"cell": {"a": 7.04, "b": 10.903, "c": 7.537}, "sites": [["Ag", "2a", 0, 0, 0], ["Ag", "4k", 0.25, 0.25, 0.7535], ["Mo", "2d", 0, 0, 0.5], ["Cl", "4g", 0, 0.2247, 0], ["Cl", "4h", 0, 0.2267, 0.5], ["Cl", "8l", 0.2478, -0.0016, 0.7274]], "relaxed_in": "r²SCAN+U+rVV10 (U = 2.7 eV on Mo)", "before_relaxation": {"source": "a calculated one from the Alexandria database", "space_group": "C222", "cell": {"a": 7.157, "b": 11.545, "c": 8.117}, "sites": [["Ag", "2a", 0, 0, 0], ["Ag", "4k", 0.25, 0.25, 0.7686], ["Mo", "2d", 0, 0, 0.5], ["Cl", "4g", 0, 0.2112, 0], ["Cl", "4h", 0, 0.207, 0.5], ["Cl", "8l", 0.2335, 0.0069, 0.7055]]}}, "notes_on_the_results": {"notes": ["DFT reaches this structure both by itself and after a learned potential has taken the relaxation's first steps. No distortion of lower symmetry was looked for, except any that an order of spins or orbitals brings, so the crystal may be unstable against one.", "Through its 6 Cl, Ag1 shares edges with 4 Ag and 2 Mo. Through its 6 Cl, Ag2 shares edges with 2 Ag and 2 Mo, and corners with 4 Ag (Ag–Cl–Ag 168 to 169°). Through its 6 Cl, Mo shares edges with 6 Ag.", "The magnetic order is undecided, since the lowest states are too close to rank with confidence.", "Occupations of the d shells' natural orbitals, out of 1 for each spin, with U = 2.7 eV on Mo: Mo, majority 0.97 × 2, 0.91, 0.38, 0.36 and minority 0.31, 0.30, 0.11, 0.10 × 2.", "The electrons with a U may settle in several states, and this is the lowest that a search found in this cell.", "The crystal comes out as a metal with its U, which suits insulators: a U favours moments, and an order of charges or orbitals that would open a gap can be missed."]}, "run_times": {"relaxation_and_ground_state": ["The learned potential PET-MAD, first guess at the structure, which DFT may not use (12 atoms): 15 s on 4 vCPUs (Intel Xeon).", "r²SCAN+U+rVV10 single point, 26 runs (12 atoms): from 16 s (3×3×3 k-mesh, spin-polarised, light settings) to 47 s (36 k-points, spin-polarised) on 4 vCPUs (Intel Xeon), summing to 12 min.", "r²SCAN+U+rVV10 single point, 8 runs (spin-polarised): from 18 s (24 atoms, 36 k-points, light settings) to 1.9 min (24 atoms, 192 k-points) on 16 vCPUs (Intel Xeon), summing to 5.5 min.", "r²SCAN+U+rVV10 search for the lowest filling of the orbitals, 3 runs (12 atoms, 8 k-points, spin-polarised, light settings): 38 s to 6.7 min each on 4 vCPUs (Intel Xeon), summing to 11 min.", "r²SCAN+U+rVV10 relaxation, 4 runs (12 atoms, spin-polarised): from 15 s (60 k-points, 2 steps) to 88 s (128 k-points, 9 steps) on 16 vCPUs, summing to 2.8 min.", "r²SCAN+U+rVV10 single point (12 atoms, 60 k-points, spin-polarised, light settings): 59 s on 4 vCPUs (Intel Xeon).", "r²SCAN+U+rVV10 single point, 4 runs (spin-polarised, light settings): from 32 s (24 atoms, 36 k-points) to 72 s (24 atoms, 32 k-points) on 16 vCPUs, summing to 3.5 min.", "r²SCAN+U+rVV10 single point with band energies (12 atoms, 384 k-points, bands at 154 k-points, spin-polarised): 2.1 min on 16 vCPUs (Intel Xeon).", "Together these used 5.3 vCPU-hours."]}}